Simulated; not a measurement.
{"formula": "ScMgZrAg", "space_group": "P4mm", "property": "optical response and colour of a metal", "method": {"name": "r²SCAN", "program": "dft", "known_error": "In our tests on 21 metals, its reflectance near 633 nm missed the measured one by 4 percentage points in the median, but by 19 to 28 in copper, TiN and AuAl₂, and in an earlier test by 38 in VN."}, "notes": ["The spectrum is that of independent particles, without local fields or spin–orbit coupling. The free electrons' damping isn't calculated, but taken as 0.1 eV. The transitions between bands are smeared by 0.1 eV, and their lifetimes, which would smooth peaks and dips, are left out.", "A reflectance is a flat surface's at normal incidence, and the colour is that of its mirror reflection in daylight. They and ε are means over polarisations. The film is free-standing and has that mean ε, and the sunlight is AM1.5G. The sphere is far smaller than the wavelength, and a value for a range is a mean over photon energy. The dip is the lowest clear local minimum from 390 to 750 nm, and its place is only rough.", "r²SCAN puts the filled d bands of Ag too high, so any transitions from them begin too low, in a true metal by some tenths of an eV.", "The lowest plasmon is taken as the first energy at which ε₁ rises through zero with an ε₂ under 2, or under 5 if that zero is sharp. The strongest peak of energy loss can lie far higher. Over 8 eV ε₁ often grazes zero, so the plasmon can be many eV wide, and another zero could have counted. Its energy hasn't been tested against measurement."], "values": {"unscreened_plasma_energy_of_free_electrons_eV": 3.77, "least_unscreened_plasma_energy_over_polarisations_eV": 2.96, "polarisation_of_plasmon_and_onset": "across c", "lowest_plasmon_eV": 12.17, "interband_onset_eV": null, "reflectance_percent": {"450 nm": 63, "550 nm": 61, "633 nm": 66, "650 nm": 67}, "permittivity_at_633_nm": {"ε1": -9.5, "ε2": 20}, "dip_in_reflectance": {"wavelength_nm": 510, "reflectance_percent": 59}, "interband_ε2": {"0.5 eV": 56, "0.75 eV": 40, "1 eV": 38, "1.25 eV": 40, "1.5 eV": 31, "2 eV": 19, "3 eV": 8.8, "5 eV": 4.2}, "plasmonic_quality_−ε1/ε2_at_633_nm": 0.49, "colour_CIELAB": {"L*": 82, "a*": 3, "b*": -1, "C*": 3}, "sunlight_absorbed_by_an_opaque_piece_percent": 36, "daylight_through_a_10_nm_film_percent": 23, "width_of_hyperbolic_range_eV": 0.0, "absorption_of_a_small_sphere_in_water_um2_per_um3": {"400 to 700 nm": 18, "700 to 1350 nm": 4.1}, "mean_interband_ε2_from_800_to_2500_nm": 39}, "structure": {"cell": {"a": 3.164, "c": 8.468}, "sites": [["Sc", "1a", 0, 0, 0], ["Mg", "1a", 0, 0, 0.455], ["Zr", "1b", 0.5, 0.5, 0.7369], ["Ag", "1b", 0.5, 0.5, 0.2377]], "relaxed_in": "r²SCAN", "starting_structure": "a calculated one from the Alexandria database"}, "ground_state": {"method": "r²SCAN", "program": "dft", "energy_above_hull_meV_per_atom": 39, "magnetic_order": "none"}, "notes_on_the_results": {"notes": ["The free electrons' plasma energy is 3.77 eV (4.1 across c and 3.0 along c). The plasmon is given for light polarised across c, where the crystal conducts best. That polarisation's ε₁ first rises through zero at 0.84 eV, but with an ε₂ of 38 that is too damped to count as a plasmon. The lowest zero that is sharp, or has little loss, is the plasmon at 12.17 eV.", "Up to 8 eV, the mean ε₂ of the transitions between bands has local peaks of 11 at 3.5 eV and 5.8 at 6.0 eV. For light polarised across c, the ε₂ of the transitions between bands is already over 1 at 0.3 eV, the lowest energy that is looked at, so no onset is given. A clear window, in which it stays under 1 just above the plasmon, is looked for only where the plasmon lies under 5 eV.", "At 633 nm, depending on the polarisation, it reflects 68% across c and 61% along c, a contrast of 6 points by the unrounded values.", "Between 0.5 and 5 eV, a small sphere of it in water absorbs with its most prominent peak at 4.88 eV, where its cross-section for each volume is 114 μm² per μm³ and ε is −2.6 + 4.1i for the polarisation that absorbs most. The sphere's plasmon needs ε₁ near −3.5 and a small ε₂.", "From 0.84 eV to 1.23 eV, ε₁ is negative for one polarisation and positive for another, and that is the widest of several such stretches. But to count as hyperbolic it has to be larger in size than ε₂ in both, and no such range is 0.05 eV wide. Within that stretch it comes nearest at 1.16 eV, where ε is 4.5 + 42i across c and −4.2 + 43i along c."]}, "run_times": {"this_property": ["r²SCAN single point with independent-particle optics (4 atoms, 726 k-points, 363-point k-mesh for the optics, 62 bands, k·p interpolation between the k-points): 38 s on 4 vCPUs (AMD EPYC)."]}}